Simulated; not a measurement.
{"formula": "MoN", "space_group": "P6_3mc", "property": "Raman spectrum", "method": {"name": "harmonic modes at Γ, from force constants by perturbation theory in r²SCAN", "program": "The DFT code, with our own scripts for the modes and their symmetries", "known_error": "In our tests on 8 metals, half of 23 measured Raman lines were met within 2.1%, but three were 13 to 15% off; none of those crystals had an imaginary mode at Γ."}, "notes": ["Only a few kinds of bond are examined in naming a mode's motion, so it may also stretch others.", "The lines' areas aren't calculated.", "A negative frequency is an imaginary one.", "The k-points can move a metal's low modes far: in our tests a denser mesh raised one by half in one metal, and made a large imaginary one real in another."], "caution": "Some of these results are doubtful; see the notes after them.", "values": {"lines_allowed_by_symmetry": 20, "strongest_line_cm-1": null, "strongest_line_percent_of_area": null, "strongest_line_efficiency_1e-9_per_cm_per_sr": null, "total_efficiency_1e-9_per_cm_per_sr": null, "lines": [{"frequency_cm-1": -105, "symmetry": "E2", "kinetic_energy_and_motion": "Mo 95%"}, {"frequency_cm-1": -33, "symmetry": "E1", "kinetic_energy_and_motion": "Mo 95%"}, {"frequency_cm-1": 167, "symmetry": "A1", "kinetic_energy_and_motion": "Mo 99%"}, {"frequency_cm-1": 169, "symmetry": "E2", "kinetic_energy_and_motion": "Mo 100%"}, {"frequency_cm-1": 183, "symmetry": "E2", "kinetic_energy_and_motion": "Mo 98%"}, {"frequency_cm-1": 201, "symmetry": "E1", "kinetic_energy_and_motion": "Mo 99%"}, {"frequency_cm-1": 208, "symmetry": "E2", "kinetic_energy_and_motion": "Mo 99%"}, {"frequency_cm-1": 245, "symmetry": "A1", "kinetic_energy_and_motion": "Mo 99%"}, {"frequency_cm-1": 283, "symmetry": "E1", "kinetic_energy_and_motion": "Mo 96%"}, {"frequency_cm-1": 431, "symmetry": "E2", "kinetic_energy_and_motion": "N 95%; stretches Mo–N"}, {"frequency_cm-1": 442, "symmetry": "E1", "kinetic_energy_and_motion": "N 92%; stretches Mo–N"}, {"frequency_cm-1": 450, "symmetry": "A1", "kinetic_energy_and_motion": "N 90%; stretches Mo–N"}, {"frequency_cm-1": 481, "symmetry": "E1", "kinetic_energy_and_motion": "N 90%; stretches Mo–N"}, {"frequency_cm-1": 502, "symmetry": "A1", "kinetic_energy_and_motion": "N 95%; stretches Mo–N"}, {"frequency_cm-1": 524, "symmetry": "E2", "kinetic_energy_and_motion": "N 99%; stretches Mo–N"}, {"frequency_cm-1": 531, "symmetry": "E2", "kinetic_energy_and_motion": "N 98%; stretches Mo–N"}, {"frequency_cm-1": 571, "symmetry": "E1", "kinetic_energy_and_motion": "N 97%; stretches Mo–N"}, {"frequency_cm-1": 587, "symmetry": "E2", "kinetic_energy_and_motion": "N 100%; stretches Mo–N"}, {"frequency_cm-1": 590, "symmetry": "A1", "kinetic_energy_and_motion": "N 100%; stretches Mo–N"}, {"frequency_cm-1": 622, "symmetry": "E1", "kinetic_energy_and_motion": "N 98%; stretches Mo–N"}], "optical_modes_by_where_symmetry_allows_them": {"Raman": "8E2", "Raman and infrared": "5A1 + 7E1", "neither Raman nor infrared": "2A2 + 6B1 + 2B2"}}, "structure": {"cell": {"a": 5.737, "c": 5.638}, "sites": [["Mo", "2a", 0, 0, 0], ["Mo", "6c", 0.4858, 0.5142, 0.0066], ["N", "2b", "1/3", "2/3", 0.7313], ["N", "6c", 0.1665, 0.8335, 0.263]], "relaxed_in": "r²SCAN", "starting_structure": "a measured one from the Crystallography Open Database"}, "ground_state": {"method": "r²SCAN", "program": "dft", "energy_above_hull_meV_per_atom": 33, "magnetic_order": "none"}, "notes_on_the_results": {"notes": ["In frozen waves, with the same functional and other k-points, the mode nearest to the one at 33i cm⁻¹ lies at 21, so that frequency is doubtful.", "In r²SCAN the crystal has no gap, so any laser would be in resonance.", "An imaginary frequency means that in r²SCAN the crystal would distort along that vibration. Moving the atoms along the vibration at 105i cm⁻¹ would lower the space group to Cmc2_1, or further, depending on how its components are combined.", "An imaginary mode, B2 at 100i cm⁻¹, isn't Raman-active, and so isn't among the lines.", "Its harmonic spectrum, by frozen waves, has a mode of 106i cm⁻¹ at Γ, so the crystal may distort at 0 K, and all of this is for the undistorted structure."]}, "run_times": {"this_property": ["r²SCAN DFPT Γ-point phonons with their ground state (16 atoms, 9×9×9 k-mesh): 29 min on 16 vCPUs (AMD EPYC)."]}}